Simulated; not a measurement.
{"formula": "TiV7", "space_group": "R-3m", "property": "relaxed structure and formation energy", "method": {"name": "r²SCAN", "program": "dft", "known_error": "On magnetic metals in our tests, it missed measured formation enthalpies by 0.08 eV per atom and volumes by 2% on average. Its competing phases and elements may have used any of our builds. Put on one zero, their energies agreed within 0.13 meV per atom in nine of ten, but about one magnetic run in fifty ended in another state."}, "notes": ["A learned potential took the relaxation's first steps, and DFT finished it. No distortion of lower symmetry was looked for, except any that an order of spins or orbitals brings, so the crystal may be unstable against one.", "The hull is built from a list of measured and predicted phases of these elements, in the same method. Most of those were relaxed by a learned potential and then loosely by DFT, which in a few left the potential's cell as it was.", "In our tests the cohesive energies of 22 transition metals missed by 0.4 eV per atom on average, and a compound carries its elements' errors in proportion.", "The states at the Fermi level are averaged over about 0.1 eV.", "A label such as V1 counts that element's sites, in the structure's order.", "The formation energy is relative to ω-Ti (lower in r²SCAN than its usual form) and bcc V.", "Our list of phases has no other structure of this formula, so none was compared.", "r²SCAN can give a metal moments that are too large, or that the real one lacks, and can choose the wrong order."], "caution": "Some of these results are doubtful; see the notes after them.", "structure": {"cell": {"a": 8.591, "c": 10.581}, "sites": [["Ti", "6c", 0, 0, 0.1286], ["V", "6c", 0, 0, 0.3793], ["V", "18h", 0.1634, 0.8366, 0.4565], ["V", "18h", 0.1638, 0.8362, 0.7071]], "relaxed_in": "r²SCAN", "before_relaxation": {"source": "a calculated one from the Alexandria database", "space_group": "R-3m", "cell": {"a": 8.574, "c": 10.483}, "sites": [["Ti", "6c", 0, 0, 0.1297], ["V", "6c", 0, 0, 0.3796], ["V", "18h", 0.164, 0.836, 0.457], ["V", "18h", 0.1636, 0.8364, 0.7074]]}}, "values": {"formation_energy_eV_per_atom": 0.021, "energy_above_hull_meV_per_atom": 28, "cohesive_energy_eV_per_atom": 4.65, "band_gap_eV": 0.0, "states_at_fermi_level_per_eV_per_atom": 1.36, "unenhanced_sommerfeld_coefficient_mJ_per_K2_per_mol_of_atoms": 3.21, "density_g_per_cm3": 5.96, "volume_Å3_per_atom": 14.09, "magnetic_order": "antiferromagnetic", "kind_of_order_is_decided_in_this_method": false, "net_moment_μB_per_formula_unit": 0.0, "dimensions_of_bonding": 3, "is_polar": false, "nearest_neighbours_Å": {"V–V": 2.55, "Ti–V": 2.65}, "neighbours": {"Ti": "13 V at 2.65 to 3.09 Å and 1 Ti at 2.72 Å", "V1": "13 V (7 at 2.55 to 2.60 and 6 at 2.99 to 3.10 Å) and 1 Ti at 2.65 Å", "V2": "13 V (7 at 2.56 to 2.65 and 6 at 2.99 to 3.10 Å) and 1 Ti at 2.67 Å", "V3": "11 V at 2.60 to 3.10 Å and 3 Ti (1 at 2.69, 1 at 2.99 and 1 at 3.09 Å)"}, "lowest_mixture_of_other_formulas": [{"formula": "V", "share_of_atoms": 0.625}, {"formula": "TiV2", "space_group": "I4/mmm", "share_of_atoms": 0.375, "formation_energy_eV_per_atom": -0.016, "structure_is_from": "Alexandria"}], "energy_above_that_mixture_meV_per_atom": 28}, "notes_on_the_results": {"notes": ["The relaxed crystal is itself among the listed phases, one from Alexandria.", "The magnetic order is undecided, since the lowest states are too close to rank with confidence."]}, "run_times": {"relaxation_and_ground_state": ["The learned potential PET-OMat, first guess at the structure, which DFT may not use (16 atoms): 9 s on 4 vCPUs (Intel Xeon).", "r²SCAN single point (16 atoms, 54 k-points, spin-polarised): 6.7 min on 4 vCPUs (Intel Xeon Platinum 8488C).", "r²SCAN relaxation (16 atoms, 196 k-points, spin-polarised, 7 steps): 3.9 min on 4 vCPUs (AMD EPYC 7R43).", "r²SCAN relaxation, 3 runs (spin-polarised): from 41 s (32 atoms, 108 k-points, 6 steps) to 2.0 min (16 atoms, 196 k-points, 7 steps) on 16 vCPUs (AMD EPYC), summing to 3.4 min.", "r²SCAN single point, 2 runs (16 atoms): 18 s (256 k-points, light settings) and 95 s (432 k-points, spin-polarised) on 4 vCPUs.", "r²SCAN single point, 69 runs (spin-polarised): from 10 s to 2.5 min (both of those: 16 atoms, 256 k-points, light settings) on 16 vCPUs (AMD EPYC), summing to 60 min.", "r²SCAN single point (16 atoms, 500 k-points, spin-polarised): 3 s on one H100 GPU.", "r²SCAN single point with band energies (16 atoms, 432 k-points, bands at 125 k-points, spin-polarised): 72 s on 16 vCPUs (AMD EPYC).", "Together these used 18 vCPU-hours and 3 s of an H100."]}}